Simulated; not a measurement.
{"formula": "SrVSeO6", "space_group": "P-31c", "property": "refractive index and optical absorption", "method": {"name": "r²SCAN by independent particles, moved to HSE06's gap, without excitons, local fields, phonons or spin–orbit coupling", "program": "dft", "known_error": "We have no test on magnets, and in our tests on 54 other crystals with direct gaps over 1.2 eV, it missed the refractive index measured below the gap by 3% on average."}, "notes": ["The onsets share the error of HSE06's gap. In our tests on seven magnetic oxides of Ti or V, HSE06's gap was 0.9 to 2.2 eV wider than the measured one.", "The remaining notes are on the crystal's structure and ground state.", "r²SCAN can choose the wrong magnetic order, or give one to a crystal that really has none."], "caution": "Some of these results are doubtful; see the notes after them.", "structure": {"cell": {"a": 4.994, "c": 10.672}, "sites": [["Sr", "2b", 0, 0, 0], ["V", "2c", "1/3", "2/3", 0.25], ["Se", "2d", "2/3", "1/3", 0.25], ["O", "12i", 0.0154, 0.3994, 0.6518]], "relaxed_in": "r²SCAN", "starting_structure": "a calculated one from the Alexandria database"}, "values": {"refractive_index_at_long_wavelengths": 2.0, "electronic_permittivity": 4.02, "refractive_index_at_589_nm": 2.08, "refractive_index_at_589_nm_by_polarisation": {"across c": 2.16, "along c": 1.9}, "birefringence_at_long_wavelengths": 0.207, "birefringence_at_589_nm": 0.268, "abbe_number": 14, "onset_of_direct_absorption_at_1_per_μm_eV": 2.99, "onset_above_band_gap_eV": 0.04, "onset_of_direct_absorption_at_10_per_μm_eV": 3.06, "direct_absorption_at_589_nm_per_μm": 0, "efficiency_of_an_ideal_solar_cell_0.5_μm_thick_by_direct_absorption_percent": 4.6}, "ground_state": {"method": "r²SCAN", "program": "dft", "energy_above_hull_meV_per_atom": 147, "magnetic_order": "antiferromagnetic"}, "notes_on_the_results": {"notes": ["Every transition is moved up by 2.04 eV, which makes the least direct gap 2.99 eV, as in HSE06. The band gap in HSE06 is 2.95 eV, and without phonons nothing is absorbed between the two.", "The transition across r²SCAN's least direct gap is weak: its Kane energy 2|p|²/m is 0.03 eV, as a mean over polarisations (0.04 across c and 0.00 along c). Several states lie at each end, and the Kane energy is summed over those at one end. No transition at that point up to 3.0 eV higher has a mean Kane energy of 1 eV. But absorption is strong just above that gap, so the transition across the least direct gap doesn't describe the edge.", "Some polarisation reaches 1 per μm at 2.99 eV, but from 4.48 to 4.91 eV none does, and only at 5.04 eV do they all. By axis, it is first reached at 2.99 eV across c and 5.04 eV along c. In between, the strongest absorption falls back to 0.00 per μm, at 4.62 eV.", "Up to 10 eV, the mean ε₂, smoothed by 0.1 eV, has 5 peaks, of which the lowest in energy and the most prominent are 1.2 at 3.3 eV, 1.8 at 4.3 eV, 3.6 at 6.1 eV and 5.6 at 8.7 eV.", "Sunlight (AM1.5G) offers 2.1 mA/cm² above the band gap of 2.95 eV, of which a film 500 nm thick on a mirror, with no reflection at its front, absorbs 1.9. With only the radiative loss of a perfect absorber with that gap, a film's efficiency would be 4.6%. That is as uncertain as the absorption near the edge.", "The shift exceeds the gap that it corrects, so the strength of the absorption near the edge is uncertain. Where that absorption is strong, the index is uncertain too, even at long wavelengths. In a magnet one shift for all transitions is crude, and those within an ion's own shell, which colour many such crystals, are missing. Its magnetic order, with its orbitals, has less symmetry than the given structure, and so adds to any difference between polarisations. Domains, or warmth, would average that part out.", "The order of its spins splits polarisations that the given structure makes alike, so the spread of the onsets is unsure, and the birefringence may owe something to that order.", "A weaker band lies below the main absorption, and the onset at 1 per μm may be either's.", "The remaining notes are on the crystal's structure and ground state.", "Without a U, the gap in r²SCAN of a compound with moments on an open d shell can be several times too narrow."]}, "run_times": {"this_property": ["HSE06 single point with band energies (36 atoms, 20 k-points, bands at 7 k-points, spin-polarised): 2.0 min on 16 vCPUs (AMD EPYC).", "r²SCAN single point with independent-particle optics (36 atoms, 128 k-points, 292 bands, k·p interpolation between the k-points, spin-polarised): 3.4 min on 16 vCPUs (AMD EPYC).", "r²SCAN single point with independent-particle optics (36 atoms, 128 k-points, 1 k-point for the optics, 86 empty bands, spin-polarised): 73 s on 16 vCPUs (AMD EPYC).", "Together these used 1.8 vCPU-hours."]}}